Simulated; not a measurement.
{"compound": "Ru(C9H11O)(C5H5)", "formula": "C14H16ORu", "g_per_mol": 301.4, "ligands_with_charges_guessed_from_their_bond_lengths": {"C9H11O": "CCCC([O-])=C1C=CC=C1, bound by 5 C in the start", "C5H5": "c1cc[cH-]c1, bound by 5 C in the start"}, "crystal": "This packing is hypothetical. The start is the measured structure of Fe(C9H11O)(C5H5) (at 200 K, Hosten and Betz, 2021, doi:10.1515/ncrs-2020-0505; COD 8104920), with its Fe replaced by Ru. A real crystal of the compound, if there is one, may pack or join in another way, which would probably make it less volatile. As it's used here, it's in P2_12_12_1 and is made of molecules, with 4 C14H16ORu in a primitive cell.", "method": "Plane-wave PAW DFT in VASP 6.6.1, at 520 eV, without spin–orbit coupling. rev-vdW-DF2 relaxed the crystal, with its cell and in its starting symmetry unless a mode at Γ proved clearly unstable, and the free molecule. r²SCAN-D4, r²SCAN+rVV10 and, in all but the dearest crystals, PBE0-D4 are single points on those structures. The compound is taken to stay this crystal and to evaporate whole: melting, other crystal forms, the loss of a ligand and decomposition weren't calculated, so a value doesn't show that it can be sublimed. Each molecule is in a cube that keeps it over 9 Å from its images, with a dipole correction. The crystal's k-mesh is 3×2×1 for its energies, in a primitive cell of 5.6×10.0×20.7 Å, and repeats over at least 10.5 Å for its relaxation. PBE0's exact exchange is cut off at 7 Å in both phases. No larger or smaller molecule was tried in the vapour. Its vibrations weren't calculated, so it has no vapour pressure, and the crystal's stability is untested.", "known_errors": ["In a check against measurements, rev-vdW-DF2 met our marks for enthalpies and temperatures, but missed our mark for changes between like compounds. They're mostly halides, carbonyls, cyclopentadienyls and β-diketonates, with no amide or alkoxide. Some vibrations, single points and gases' shapes were redone after its first scores.", "On 69 measured crystals the enthalpy's mean error was 13% in rev-vdW-DF2, 13% in r²SCAN-D4, 19% in r²SCAN+rVV10 and 11% in PBE0-D4, with biases of +8%, +3%, +17% and +3%. Part of that is the measurements', as two of one compound differ by 13% on average, in the 39 that have several. In rev-vdW-DF2 the change between 92 like pairs was off by 14 kJ/mol (81% of its mean size), with the right sign in 40 of the 53 changes of 10 kJ/mol or more.", "On 29, the kelvins at which a measured pressure is reached were off by 8%, 12%, 8% and 12%, in that order of methods, and the pressures by a mean 1.0, 1.6, 1.0 and 1.7 powers of ten. For the 16 metal-organics, hypothetical packings included, log10 of the calculated pressure over the measured one averaged +1.2, +1.9, +0.1 and +2.4, and 9 M(acac)3's entropies of sublimation were 12 to 20% too high, which r²SCAN+rVV10's high enthalpies offset.", "Hypothetical packings were off by 24% in 25 enthalpies and 15% in 6 temperatures, in rev-vdW-DF2. The worst temperature, ZrBr4's, was off by -44%.", "A second DFT program, our DFT code, repeated 44 early crystals' static energies on the same structures. It differed by a mean 1.5% in r²SCAN+rVV10, but was always lower in rev-vdW-DF2: by 4 to 7% for compounds with carbon, and by up to 18% for halides.", "In small crystals, 680 eV (six tested) or finer grids (five) moved the static energies by 0.6% at most. Another 3 Å on the least vacuum and the mesh's least repeat (eleven) moved them by up to 0.3%, or 2% in SbI3. A larger cell for the vibrations moved six crystals' entropies by up to 1.6%, and their lowest optical modes by up to 7%, but in 39 whose first cell had forces of over 0.04 eV/Å it moved the entropy by up to 6%, and in 17 of those a low mode by 10 to 58%. ", "For a random 30 early molecules of over 35 atoms, a longer search of the gas's shapes, from another seed, gained at most 0.6 kJ/mol (0.3% of the static energy). "], "spin": {"net_unpaired_electrons": "0", "about": "No other spin of the crystal's own molecule was calculated."}, "sublimation": [{"change": "Ru(C9H11O)(C5H5), crystal → Ru(C9H11O)(C5H5), gas", "static_energy_kJ_per_mol": {"rev-vdW-DF2": 116.3, "r²SCAN-D4": 105.7, "r²SCAN+rVV10": 122.5, "PBE0-D4": 102.1, "range": "20.4 kJ/mol, 18% of their mean size"}, "enthalpy_at_298_K_kJ_per_mol_guessed_as_2RT_less": {"rev-vdW-DF2": 111.3, "r²SCAN-D4": 100.8, "r²SCAN+rVV10": 117.6, "PBE0-D4": 97.1, "range": "20.5 kJ/mol, 19% of their mean size"}}], "parts_of_the_first_static_energy_kJ_per_mol": {"parting_the_rigid_molecules_in_rev-vdW-DF2": 122.9, "their_relaxing_in_the_gas_in_rev-vdW-DF2": -6.6, "the_D4_term_of_r²SCAN-D4": 63.3, "the_D4_term_of_PBE0-D4": 105.8}, "in_rev-vdW-DF2": {"mean_bonds_Å": {"relaxed_crystal": {"Ru–C": 2.184}, "gas": {"Ru–C": 2.184}}, "crystal": {"density_g_per_cm3": 1.729, "short_contacts_between_molecules_Å": {"C···H": 2.66, "H···H": 2.16, "O···H": 2.49, "Ru···C": 4.05}, "space_group": "P2_12_12_1", "hall_symbol": "P 2ac 2ab", "cell_Å_and_degrees": [5.58, 10.027, 20.697, 90.0, 90.0, 90.0], "fractional_sites": "Ru 0.4042 0.1210 0.3386; O 0.9753 0.9816 0.4688; C 0.1774 0.0324 0.4720; C 0.5029 0.8269 0.6053; C 0.3709 0.9811 0.5168; C 0.3060 0.8578 0.5562; C 0.3139 0.9650 0.2684; C 0.4432 0.0700 0.2365; C 0.4663 0.9098 0.3174; C 0.6761 0.0793 0.2658; C 0.6900 0.9802 0.3160; C 0.2274 0.3144 0.3534; C 0.4610 0.3178 0.3824; C 0.0909 0.2116 0.3841; C 0.4716 0.2165 0.4310; C 0.2412 0.1500 0.4326; H 0.6761 0.8113 0.5807; H 0.4625 0.7366 0.6335; H 0.5276 0.9106 0.6393; H 0.4195 0.0646 0.5494; H 0.5362 0.9637 0.4884; H 0.2805 0.7712 0.5240; H 0.1321 0.8743 0.5806; H 0.1323 0.9327 0.2574; H 0.3766 0.1315 0.1971; H 0.4187 0.8301 0.3507; H 0.8176 0.1491 0.2527; H 0.8401 0.9645 0.3488; H 0.1677 0.3790 0.3144; H 0.6052 0.3855 0.3690; H 0.9062 0.1841 0.3737; H 0.6255 0.1923 0.4611"}, "gas": {"Ru(C9H11O)(C5H5)": {"search": "The learned potential OrbMol-v2 relaxed 48 shaken starts, with any groups turned, and no other isomer tried. DFT relaxed the shape that it has in the crystal's start, and the potential's lowest. The second ended lower, by 3.0 kJ/mol. One ring was then turned halfway to its next atom and it was relaxed again, which gained under 0.3 kJ/mol, if anything.", "ligand_atoms_at_bonding_distance": "Ru has 10 C", "dipole_D": 3.38, "structure_Å": "Ru -0.665 0.221 -0.628; O 1.857 0.949 2.251; C 1.938 0.320 1.193; C 1.657 -2.194 3.098; C 2.692 -1.001 1.105; C 2.940 -1.656 2.463; C -2.371 -0.058 0.712; C -2.842 0.088 -0.636; C -1.541 -1.225 0.764; C -2.302 -0.990 -1.415; C -1.497 -1.802 -0.548; C 0.010 2.140 -1.450; C 0.564 1.071 -2.232; C 0.479 2.004 -0.108; C 1.375 0.263 -1.374; C 1.332 0.842 -0.048; H 0.939 -1.379 3.277; H 1.862 -2.678 4.065; H 1.177 -2.943 2.445; H 3.652 -0.779 0.600; H 2.148 -1.687 0.432; H 3.401 -0.915 3.136; H 3.665 -2.476 2.336; H -2.602 0.599 1.547; H -3.500 0.874 -1.001; H -1.026 -1.601 1.645; H -2.481 -1.166 -2.473; H -0.958 -2.703 -0.834; H -0.654 2.919 -1.820; H 0.398 0.905 -3.294; H 0.255 2.648 0.738; H 1.943 -0.613 -1.677"}}}, "run_times": ["r²SCAN single point on a molecule, to choose its spin, in VASP (32 atoms): 59 s on 16 vCPUs (AMD EPYC).", "rev-vdW-DF2 relaxation of a crystal and its cell in VASP (128 atoms): 1,165 s on 16 vCPUs (AMD EPYC).", "single points on a crystal, up to r²SCAN+rVV10, in VASP (128 atoms): 650 s on 16 vCPUs (AMD EPYC).", "single points on a crystal, up to PBE0, in VASP (128 atoms): 3,132 s on 16 vCPUs (Intel Xeon).", "rev-vdW-DF2 single point on a molecule in its crystal's shape, in VASP (32 atoms): 68 s on 16 vCPUs (Intel Xeon).", "a search of a molecule's shapes, with the learned potential OrbMol-v2 (32 atoms): 177 s on 8 vCPUs (Intel Xeon).", "rev-vdW-DF2 relaxation of a molecule in VASP, 3 runs (32 atoms): 1,221 to 1,457 s each on 16 vCPUs (AMD EPYC).", "single points on a molecule, up to r²SCAN+rVV10, in VASP (32 atoms): 281 s on 16 vCPUs (AMD EPYC).", "single points on a molecule, up to PBE0, in VASP (32 atoms): 272 s on 16 vCPUs (AMD EPYC)."]}